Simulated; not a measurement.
{"formula": "Nb2O2(Se2O5)(SeO3)2", "space_group": "Pc", "property": "point defect", "of": {"defect": "interstitial Li"}, "method": {"name": "HSE06 supercell at one k-point, with the atoms held where r²SCAN left them after a search in PBEsol, and corrected for its size", "program": "VASP 6.6.1, with our DFT code for the band gap and the permittivities, and pydefect 0.10.1 for the correction"}, "notes": ["Charges from +1 to −1 were calculated, in a supercell of 76 atoms whose images lie 10.1 Å apart. There, at one mean-value k-point, away from Γ, VASP relaxed seven defect structures with PBEsol, and then, with r²SCAN, the best at each charge that the defect held. A relaxation stops, often at its first step in the second functional, once it is predicted to gain under 4 meV more in the first or 8 meV in the second, and that gain is counted. One that runs out of steps may have up to 50 meV left. The size correction (after Kumagai and Oba) uses a static permittivity of 12.0 to 19.3 by axis.", "Only its likeliest places were calculated, so a lower one may have been missed. Only the nearest neighbours are listed, so longer bonds may be left out.", "In such a compound of Nb, HSE06's gap may be too wide as well as too narrow, and the levels' depths err with it.", "The remaining notes are on the crystal's structure and ground state.", "The gap in r²SCAN is typically 20 to 30% too narrow, by our tests."], "caution": "Some of these results are doubtful; see the notes after them.", "values": {"host_band_gap_eV": 3.71, "stable_charges": [1], "further_charges_may_be_stable": true, "transition_levels": []}, "structure": {"cell": {"a": 11.461, "b": 6.724, "c": 7.59, "beta": 108.95}, "sites": [["Nb", "2a", 0, 0.0043, 0], ["Nb", "2a", 0.3496, 0.4932, 0.8893], ["Se", "2a", 0.0126, 0.4442, 0.7393], ["Se", "2a", 0.336, 0.0567, 0.1524], ["Se", "2a", 0.6613, 0.4824, 0.4333], ["Se", "2a", 0.6739, 0.0709, 0.7794], ["O", "2a", 0.0034, 0.0781, 0.2282], ["O", "2a", 0.011, 0.2871, 0.5592], ["O", "2a", 0.168, 0.4784, 0.8323], ["O", "2a", 0.1828, 0.0144, 0.0538], ["O", "2a", 0.3327, 0.2156, 0.3279], ["O", "2a", 0.3552, 0.4212, 0.6647], ["O", "2a", 0.3595, 0.2133, 0.9899], ["O", "2a", 0.5305, 0.4727, 0.5034], ["O", "2a", 0.5879, 0.0995, 0.3288], ["O", "2a", 0.6775, 0.246, 0.964], ["O", "2a", 0.7669, 0.4157, 0.626], ["O", "2a", 0.8205, 0.0212, 0.3891], ["O", "2a", 0.9921, 0.287, 0.9028]], "relaxed_in": "r²SCAN", "starting_structure": "a calculated one from the Materials Project"}, "ground_state": {"method": "r²SCAN", "program": "our DFT code", "energy_above_hull_meV_per_atom": 0, "magnetic_order": "none"}, "notes_on_the_results": {"notes": ["VASP then ran HSE06 on four of the defect's structures and on the perfect cell, with the atoms held. Those are the states that were stable in r²SCAN or might become so, and the hybrid hasn't tested any other charge. The valence-band top is the perfect cell's highest level, moved by r²SCAN's step from its k-point to the true top, and the gap of 3.7 eV is HSE06's by our DFT code.", "The study in r²SCAN has these doubts. A charge more negative than 0 would be unusual for this defect, and isn't counted. Whether a charge more negative than +1 is stable isn't known, since that turns on an energy that this method can't give. The hybrid ran only on its structures, so a level beside a charge of −1 isn't settled here either.", "As the Fermi level rises through the gap, the defect's charge seems to go from +1 to −1. (+1/−1) isn't settled, and came out 2.97 eV above the valence-band top and 0.74 eV below the conduction-band bottom. It takes more than one electron at once (negative U), and there the charge 0 lies 0.21 eV higher.", "Counting from the valence-band top, the study from r²SCAN's energies, in the same gap, has (+1/−1) at 2.89 eV. Not all of that study's levels are settled.", "At a charge of +1, it has 5 O at 1.92 to 2.22 Å. At a charge of −1, it has 3 O at 1.91 to 2.11 Å, and one Se atom has moved 1.5 Å away from it.", "At a charge of −1, HSE06 leaves a force of 0.7 eV/Å, net of any in the perfect cell, on an atom, so that state might gain up to some tenths of an eV by relaxing.", "At a charge of −1 the defect has more electrons than its kind usually holds. The extra electrons may be trapped on the host's atoms beside it, and no run shows whether they would be lower if trapped far away."], "on_the_method": {"known_error": "This sort of defect wasn't checked systematically, but donors' levels deeper than 0.1 eV were 0.3 eV from measured ones on average, and anion vacancies' 0.5 eV."}}, "run_times": {"this_property": ["Our DFT code, r²SCAN single point (38 atoms, 18 k-points): 18 s on 4 vCPUs (AMD EPYC).", "Our DFT code, HSE06 single point with band energies (38 atoms, 18 k-points, bands at 1 k-point): 8.9 min on 16 vCPUs (Intel Xeon).", "Our DFT code, r²SCAN single point with band energies (38 atoms, 36 k-points, bands at 4 k-points): 10 s on 16 vCPUs (AMD EPYC).", "Our DFT code, r²SCAN DFPT Γ-point phonons, permittivity and Born charges with their ground state (38 atoms, 24 k-points, further k-points of its own for the field's response): 11 s on one H100 GPU.", "pydefect, finite-size charge corrections, 16 runs: 2 to 3 s each on 4 vCPUs, summing to 39 s.", "Its runs, timed or not, include those on the perfect crystal, and the semilocal search for the defect's structures."]}}